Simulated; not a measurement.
{"formula": "BaTiO3", "space_group": "P-3m1", "property": "band gap under pressure", "method": {"name": "r²SCAN, from cells of slightly less and more volume with the shape and atoms relaxed, at 0 K", "program": "dft", "known_error": "In our tests of r²SCAN on nine mostly stiff crystals without moments, the gap's dE/d ln V was on average 1.0 eV from the measured one and its dE/dP 7 meV per GPa, though a soft crystal's error per GPa can be many times that."}, "notes": ["The remaining notes are on the crystal's structure and ground state.", "The crystal lies 35 meV per atom above another structure of this formula, a measured one (COD 9016624) in space group R3m.", "The gap in r²SCAN is typically 20 to 30% too narrow, by our tests."], "caution": "Some of these results are doubtful; see the notes after them.", "values": {"gap_slope_with_pressure_meV_per_GPa": 10.1, "gap_slope_with_log_volume_eV": -1.5, "least_direct_gap_slope_with_log_volume_eV": null, "hydrostatic_bulk_modulus_GPa": 148}, "measured": ["Measured on BaTiO3 (P4mm): bulk modulus 162 GPa.", "Measured on BaTiO3 (P4mm): bulk modulus 156 GPa.", "Measured on BaTiO3 (tetragonal, P4mm): bulk modulus 177 GPa (293 K, polycrystal average from single-crystal data)."], "structure": {"cell": {"a": 5.717, "c": 11.769}, "sites": [["Ba", "1a", 0, 0, 0], ["Ba", "2d", "1/3", "2/3", 0.2137], ["Ba", "2d", "1/3", "2/3", 0.5915], ["Ti", "1b", 0, 0, 0.5], ["Ti", "2c", 0, 0, 0.2771], ["Ti", "2d", "1/3", "2/3", 0.9069], ["O", "3e", 0.5, 0, 0], ["O", "6i", 0.1508, 0.8492, 0.3933], ["O", "6i", 0.168, 0.832, 0.807]], "relaxed_in": "r²SCAN", "starting_structure": "a calculated one from the Alexandria database"}, "ground_state": {"method": "r²SCAN", "program": "dft", "energy_above_hull_meV_per_atom": 35, "band_gap_eV": 2.13, "magnetic_order": "none"}, "notes_on_the_results": {"notes": ["With 2% less and more volume (steps of 0.02 in ln V), and the shape and atoms relaxed, the pressure changes by +3.09 and −2.82 GPa, which is a bulk modulus of 148 GPa. Each 1% of volume changes a by 0.35% and c by 0.29%.", "The r²SCAN gap changes by +28 meV when squeezed and by −32 meV when stretched, so dE/d ln V is −1.50 eV and dE/dP is 10.1 meV per GPa.", "The least direct gap changes by +7 meV when squeezed and by −19 meV when stretched. Those make no single slope. The squeezed side alone gives a dE/d ln V of −0.33 eV and the stretched side −0.95, and neither counts as a result."]}, "run_times": {"this_property": ["r²SCAN relaxation in a fixed cell, 5 runs (25 atoms, 196 k-points): from 17 s (2 steps) to 36 s (5 steps) on 16 vCPUs (Intel Xeon), summing to 2.2 min.", "r²SCAN single point with band energies, 3 runs (25 atoms, 36 k-points, bands at 43 k-points): 7 to 10 s each on 16 vCPUs (Intel Xeon), summing to 27 s.", "Together these used 42 vCPU-minutes."]}}